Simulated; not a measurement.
{"formula": "NaCuSe", "space_group": "P4/nmm", "property": "effective masses", "method": {"name": "r²SCAN without spin–orbit coupling or phonons, as the bare bands' conductivity masses, averaged over each edge's carriers at 300 K", "program": "The DFT code and BoltzTraP2 26.3.1"}, "notes": ["A carrier's mass is the harmonic mean over directions.", "The distance to the next band is the least at one k-point, among the states within 0.1 eV of the edge.", "Spin–orbit coupling splits a degenerate valence top, and can make the holes' density-of-states mass lighter.", "The remaining notes are on the crystal's structure and ground state.", "A real form can lie above another if it is made at high pressure or temperature. DFT can also misrank two forms, as r²SCAN puts rutile above anatase, and hcp Co above bcc.", "r²SCAN puts Cu's and Ag's filled d levels too high, so such a compound's gap is typically 0.6 to 1.1 eV too narrow, and can close."], "caution": "Some of these results are doubtful; see the notes after them.", "values": {"electron_mass_mₑ": 0.13, "electron_masses_by_direction_mₑ": {"in the ab plane": 0.12, "along c": 0.16}, "electron_density_of_states_mass_mₑ": 0.13, "effective_density_of_conduction_states_at_300_K_per_cm3": 1.1e+18, "conduction_bottom_at": "Γ", "distance_to_the_next_conduction_band_eV": 2.2, "hole_mass_mₑ": 0.75, "hole_masses_by_direction_mₑ": {"in the ab plane": 0.55, "along c": 2.8}, "hole_density_of_states_mass_mₑ": 2.2, "effective_density_of_valence_states_at_300_K_per_cm3": 8.4e+19, "valence_top_at": "Γ", "distance_to_the_next_valence_band_eV": 0.0}, "structure": {"origin_choice": 2, "cell": {"a": 4.053, "c": 6.826}, "sites": [["Na", "2c", 0.25, 0.25, 0.338], ["Cu", "2a", 0.75, 0.25, 0], ["Se", "2c", 0.25, 0.25, 0.7772]], "relaxed_in": "r²SCAN", "starting_structure": "a measured one from the Crystallography Open Database"}, "ground_state": {"method": "r²SCAN", "program": "dft", "energy_above_hull_meV_per_atom": 41, "magnetic_order": "none"}, "notes_on_the_results": {"notes": ["Two bands meet at the valence top.", "The gap of these bands, 0.57 eV, is well under HSE06's with spin–orbit coupling, 1.17, so a light band's mass is probably too light.", "The remaining notes are on the crystal's structure and ground state.", "Another structure of this formula, one built by analogy with a form of KCuSe, in space group P6_3/mmc, lies 16 meV per atom below the crystal."], "on_the_method": {"known_error": "These bands' gap is far from HSE06's, which our tests don't cover, and a light band's mass can then be off by a factor of two or more."}}, "run_times": {"this_property": ["r²SCAN single point with band energies, 7 runs (6 atoms, 192 k-points): from 7 s (bands at 1 k-point) to 13 s (bands at 320 k-points) on 4 vCPUs (AMD EPYC), summing to 80 s.", "BoltzTraP2, band interpolation and Boltzmann transport (6 atoms, 3 bands, 672 irreducible k-points): 25 s on 4 vCPUs (Intel Xeon).", "Together these used 7.0 vCPU-minutes."]}}